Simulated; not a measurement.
{"formula": "Bi(HSeO3)(SeO3)", "space_group": "Cc", "property": "point defect", "of": {"defect": "C on O's site", "site": ["O", "4a", 0.5592, 0.5278, 0.789]}, "method": {"name": "r²SCAN+rVV10 supercell at one k-point, searched from several starting structures in PBEsol, corrected for its size, and set against HSE06's band edges", "program": "VASP 6.6.1, with our DFT code for the band edges and the permittivity, and pydefect 0.10.1 for the correction", "known_error": "Twenty-four acceptors' levels were 0.26 eV from measured ones on average, and mostly too deep; formation energies were 0.5 eV off for Schottky and Frenkel pairs, nearly all in halides, and a like calculation of neutral oxygen vacancies was 0.8 eV off."}, "notes": ["The remaining notes are on the crystal's structure and ground state.", "Without spin–orbit coupling, a wide gap in r²SCAN+rVV10 of an oxide of Bi is typically within about 10% of the measured edge of absorption.", "With spin–orbit coupling a gap in r²SCAN+rVV10 is usually too narrow, so it needn't be nearer the real one than the gap without."], "caution": "Some of these results are doubtful; see the notes after them.", "values": {"stable_charges": null, "transition_levels": null, "formation_energy_with_fermi_level_at_valence_band_top_eV": null, "formation_energy_with_fermi_level_in_mid_gap_eV": null}, "structure": {"cell": {"a": 5.483, "b": 7.547, "c": 13.939, "beta": 89.24}, "sites": [["Bi", "4a", 0, 0.1936, 0], ["H", "4a", -0.0843, 0.1082, 0.7994], ["Se", "4a", 0.456, 0.0667, 0.1404], ["Se", "4a", 0.478, 0.3081, 0.822], ["O", "4a", 0.2599, 0.2468, 0.3576], ["O", "4a", 0.2215, 0.3257, 0.6235], ["O", "4a", 0.3267, 0.3543, 0.9256], ["O", "4a", 0.2435, 0.2313, 0.1299], ["O", "4a", 0.4093, -0.0261, 0.0276], ["O", "4a", 0.5592, 0.5278, 0.789]], "relaxed_in": "r²SCAN+rVV10", "starting_structure": "a calculated one from the Materials Project"}, "ground_state": {"method": "r²SCAN+rVV10", "program": "our DFT code", "energy_above_hull_meV_per_atom": 27, "magnetic_order": "none"}, "notes_on_the_results": {"notes": ["Charges from +4 to −2 were calculated, in a supercell of 120 atoms whose images lie 11.0 Å apart. There, at one k-point, VASP relaxed 24 defect structures with PBEsol, and then, with r²SCAN+rVV10, the best at each charge that the defect held. A relaxation stops, often at its first step in the second functional, once it is predicted to gain under 4 meV more in the first or 8 meV in the second, and that gain is counted. One that runs out of steps may have up to 50 meV left. The size correction (after Kumagai and Oba) uses a static permittivity of 8.6 to 18.9 by axis. Of three sites it is on the one that is lowest at a charge of −2, by 0.30 and 1.31 eV in PBEsol. Its other charges were started only there, and on another site its levels may differ. Of the six sites that O has, only three were calculated.", "The band edges are HSE06's, by our DFT code, 4.9 eV apart. Aligned by the mean electrostatic potential, HSE06's valence-band top lies 0.50 eV below r²SCAN+rVV10's, and its conduction-band bottom 0.38 eV above r²SCAN+rVV10's, whose gap is 4.00 eV with the supercell's settings. These values leave out spin–orbit coupling, which narrows the ground state's gap by 0.75 eV. Unless it is said below, a deep level stays put while those edges move, so its depth changes by that edge's shift.", "The defect's levels aren't settled, since at a charge of +4 a run didn't finish or didn't settle.", "The study goes on without counting those runs of the defect, so none of the numbers below is settled. As the Fermi level rises through the gap, the defect's charge goes from +4 to +3, then +2, then +1, then 0, then −1, then −2. (+4/+3) lies 1.01 eV above the valence-band top and 3.87 eV below the conduction-band bottom. (+3/+2) lies 1.19 eV above the valence-band top and 3.69 eV below the conduction-band bottom. (+2/+1) lies 1.89 eV above the valence-band top and 2.99 eV below the conduction-band bottom. (+1/0) lies 1.92 eV above the valence-band top and 2.96 eV below the conduction-band bottom. (0/−1) lies 2.57 eV above the valence-band top and 2.31 eV below the conduction-band bottom. (−1/−2) lies 2.59 eV above the valence-band top and 2.29 eV below the conduction-band bottom.", "At a charge of −2, it has 1 H at 1.09 Å and 1 O at 1.24 Å, where O had 1 H at 1.00 Å, and lies 0.7 Å off the site, and one H atom has moved 1.6 Å off its site. At a charge of −1, with one unpaired electron and 83% of the atoms' spin on one Se and one O, it has 1 H at 1.09 Å and 1 O at 1.25 Å, where O had 1 H at 1.00 Å, and lies 0.8 Å off the site, and 2 H atoms have moved 1.4 to 1.8 Å off their sites. At a charge of 0, it has 1 H at 1.10 Å and 1 O at 1.21 Å, where O had 1 H at 1.00 Å, and lies 0.6 Å off the site, and one H atom has moved 1.8 Å off its site. At a charge of +1, with one unpaired electron and 84% of the atoms' spin on one Se and one O, it has 1 H at 1.09 Å and 1 O at 1.20 Å, where O had 1 H at 1.00 Å, and lies 0.6 Å off the site, and one H atom has moved 1.7 Å off its site. At a charge of +2, it has 1 H at 1.10 Å and 1 O at 1.21 Å, where O had 1 H at 1.00 Å, and lies 0.7 Å off the site, and one H atom has moved 1.7 Å off its site.", "Formation energy, not settled: 4.63 eV with the Fermi level in mid-gap (−1.37 eV at the valence-band top and 0.03 eV at the conduction-band bottom), under the conditions of growth that favour the defect most, with chemical potentials, counted from the elements at 0 K, of −1.84 eV for C and −1.15 eV for O, in equilibrium with elemental Se, solid Bi₂(SeO₃)₃ from the Materials Project, solid CO₂ from the Materials Project and solid Bi(HSeO₃)(SeO₃)·2H₂O (structure by analogy). Where the energy is below zero, the defect would form until it had moved the Fermi level. These energies put the crystal 27 meV per atom above its competing phases, which is within the functional's error, so the chemical potentials are those at which those phases coexist.", "At a charge of −1 the defect can capture a hole from the valence-band top, which frees 2.57 eV. Its luminescence isn't settled, since its levels aren't, so these numbers are only for information. The atoms then rearrange, by 21.6 amu^½ Å in mass-weighted distance, and give 1.87 eV to phonons, so the emission peaks at 0.69 eV. Of that relaxation, 0.24 eV is the correction for the cell's size, mostly for the ions' polarisation beyond it. The motion and its forces are only those within the cell. An atom moves by 1.5 Å or more, so that distance is too long if a like site lies nearer. By the forces that set off that motion, the phonons' mean energy is 36 meV, and so the Huang–Rhys factor is 52. That makes the band 0.61 eV wide at half its height in the cold, and 0.79 eV at 300 K. The two states' parabolas cross 0.06 eV up, which is the classical barrier to capture without light. Any error in HSE06's gap passes into these energies.", "At a charge of +4 at least one starting structure didn't settle, or rearranged the whole cell, and is left out.", "No charge more positive than +4 was calculated, though it may reach one, so a level may be missing, and the formation energy too high. Only the nearest neighbours are listed, so longer bonds may be left out.", "The remaining notes are on the crystal's structure and ground state.", "The crystal's relaxation moved far from the starting structure."]}, "run_times": {"this_property": ["Our DFT code, r²SCAN single point (20 atoms, 30 k-points): 12 s on 4 vCPUs (Intel Xeon).", "Our DFT code, r²SCAN single point (20 atoms, 144 k-points): 11 s on 16 vCPUs (Intel Xeon).", "Our DFT code, r²SCAN single point with band energies, 2 runs (20 atoms, 30 k-points): 17 s (bands at 45 k-points) and 68 s (bands at 79 k-points) on 16 vCPUs (Intel Xeon).", "Our DFT code, r²SCAN single point with band energies, 2 runs (20 atoms): 22 s (30 k-points, bands at 15 k-points) and 26 s (72 k-points, bands at 4 k-points) on 4 vCPUs (Intel Xeon).", "Our DFT code, HSE06 single point with band energies (20 atoms, 30 k-points, bands at 4 k-points): 14 min on 16 vCPUs (Intel Xeon).", "Our DFT code, r²SCAN DFPT Γ-point phonons, permittivity and Born charges with their ground state (20 atoms, 30 k-points, 144-point k-mesh for the field's response in a reduced basis): 16 min on 16 vCPUs (Intel Xeon).", "pydefect, finite-size charge corrections, 27 runs: 2 to 5 s each on 4 vCPUs (Intel Xeon), summing to 83 s.", "Its runs, timed or not, include those on the perfect crystal, and any on an element, but not those behind its hull of competing phases."]}}